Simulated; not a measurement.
{"formula": "CsTlCu2Se2", "space_group": "Cmcm", "property": "orbital make-up of the electronic states", "method": {"name": "r²SCAN+rVV10, with Löwdin's projections of the states", "program": "our DFT code", "known_error": "In our tests on 61 crystals, our DFT code and VASP agreed within 0.05 eV on a centre and 1 point on a share nine times in ten, but another choice of orbitals often changes a share by 10 to 60% of itself, and typically moves a centre by 0.1 eV, or by 0.3 for an early metal's d and 0.7 for a metal's p."}, "notes": ["Our DFT code projects the states on free atoms' orbitals, made orthogonal by Löwdin's method, and our own script averages over energy, so counts and shares are approximate.", "A shell's centre is the mean energy of the middle 80% of its filled states, over all its element's atoms, and its marks are the means around their 10% and 90% points. Its count includes its share of the bonds, so a formally empty shell has one too.", "Energies are from the valence-band top, and states are counted down to −12 eV, or −17 for Cs 5p, Tl 6s, Tl 6p and Se 4p. A shell may have gaps between its marks, so its centre is a mean and needn't be a level. Weight in a distant band can pull a mark far out, and the centre too.", "The shares of the highest filled and the lowest empty state are means over any states that are degenerate with them. Those within 0.3 eV can differ, since a flatter band nearby can outweigh that state.", "The rest of the states lies in shells that aren't named, such as most elements' outer s, or in no orbital, as between the atoms. Most metals' empty p shells aren't projected on, so their neighbours' counts and shares take in part of that weight.", "The empty d shell of Cs isn't projected on, so the other atoms' shares take in part of that weight.", "These states are calculated without spin–orbit coupling, which would split Cs 5p, Se 4p and Tl 6p.", "The remaining notes are on the crystal's structure and ground state.", "r²SCAN+rVV10 puts Cu's and Ag's filled d levels too high, so such a compound's gap is typically 0.6 to 1.1 eV too narrow, and can close.", "With spin–orbit coupling a gap in r²SCAN+rVV10 is usually too narrow, so it needn't be nearer the real one than the gap without."], "caution": "The crystal's structure or ground state is in some doubt; see the notes after the results.", "values": {"filled_shells": {"Cs 5p": {"electrons_per_atom": 5.9, "centre_eV": -8.41, "lower_mark_eV": -8.5, "upper_mark_eV": -8.1}, "Tl 6s": {"electrons_per_atom": 1.9, "centre_eV": -5.05, "lower_mark_eV": -6.1, "upper_mark_eV": -1.0}, "Tl 6p": {"electrons_per_atom": 1.2, "centre_eV": null, "lower_mark_eV": null, "upper_mark_eV": -0.7}, "Cu 3d": {"electrons_per_atom": 9.7, "centre_eV": -2.14, "lower_mark_eV": -3.4, "upper_mark_eV": -1.1}, "Se 4p": {"electrons_per_atom": 4.8, "centre_eV": -2.21, "lower_mark_eV": -4.4, "upper_mark_eV": -0.4}}, "shares_within_0.3_eV_of_the_valence_band_top_percent": {"Se 4p": 57, "Cu 3d": 34, "Tl 6s": 2, "Tl 6p": 1, "the rest": 5}, "shares_within_0.3_eV_of_the_conduction_band_bottom_percent": {"Tl 6p": 59, "Se 4p": 15, "Cu 3d": 7, "the rest": 18}, "shares_of_the_highest_filled_state_percent": {"Se 4p": 65, "Cu 3d": 32, "the rest": 3}, "shares_of_the_lowest_empty_state_percent": {"Tl 6p": 55, "Se 4p": 14, "Cu 3d": 2, "the rest": 29}}, "structure": {"cell": {"a": 9.601, "b": 13.452, "c": 5.309}, "sites": [["Cs", "4c", 0, 0.1477, 0.25], ["Tl", "4c", 0, 0.643, 0.25], ["Cu", "8e", 0.2929, 0, 0], ["Se", "8g", 0.2302, 0.3648, 0.25]], "relaxed_in": "r²SCAN+rVV10", "starting_structure": "a calculated one from the Alexandria database"}, "ground_state": {"method": "r²SCAN+rVV10", "program": "our DFT code", "energy_above_hull_meV_per_atom": 60, "magnetic_order": "none"}, "notes_on_the_results": {"notes": ["Part of Tl 6p lies far down, among the s bands, which pull its lower mark down to −10.0 eV, and can pull its centre too, which comes out at −2.80 eV, so neither is given as a value.", "The highest energy at which Cs 5p holds most of the states is −8.24 eV, and the next band begins 2.05 eV above that.", "The remaining notes are on the crystal's structure and ground state.", "The crystal's relaxation moved far from the starting structure."]}, "run_times": {"this_property": ["Our DFT code, r²SCAN+rVV10 single point with density of states (12 atoms, 80 k-points, 539-point k-mesh for the density of states): 39 s on 16 vCPUs (Intel Xeon)."]}}